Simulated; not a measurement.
{"formula": "Au", "space_group": "Fm-3m", "property": "relaxed structure and formation energy", "method": {"name": "r²SCAN", "program": "dft", "known_error": "On elements in our tests, it missed measured volumes by 1.5% on average."}, "notes": ["A learned potential took the relaxation's first steps, and DFT finished it. No distortion of lower symmetry was looked for, except any that an order of spins or orbitals brings, so the crystal may be unstable against one.", "The values with spin–orbit coupling rest on a further run, with no atom moved. All the others leave it out.", "The hull is built from a list of measured and predicted phases of these elements, in the same method. Most of those were relaxed by a learned potential and then loosely by DFT, which in a few left the potential's cell as it was.", "In our tests the cohesive energies of 22 transition metals missed by 0.4 eV per atom on average, and a compound carries its elements' errors in proportion.", "The states at the Fermi level are averaged over about 0.1 eV.", "The formation energy is relative to fcc Au."], "structure": {"cell": {"a": 4.124}, "sites": [["Au", "4a", 0, 0, 0]], "relaxed_in": "r²SCAN", "before_relaxation": {"source": "a measured one from the Crystallography Open Database", "space_group": "Fm-3m", "cell": {"a": 4.072}, "sites": [["Au", "4a", 0, 0, 0]]}}, "values": {"formation_energy_eV_per_atom": 0.0, "energy_above_hull_meV_per_atom": 0, "cohesive_energy_eV_per_atom": 3.42, "band_gap_eV": 0.0, "states_at_fermi_level_per_eV_per_atom": 0.27, "unenhanced_sommerfeld_coefficient_mJ_per_K2_per_mol_of_atoms": 0.63, "density_g_per_cm3": 18.65, "volume_Å3_per_atom": 17.54, "magnetic_order": "none", "band_gap_with_spin_orbit_eV": 0.0, "states_at_fermi_level_with_spin_orbit_per_eV_per_atom": 0.28, "dimensions_of_bonding": 3, "is_polar": false, "nearest_neighbours_Å": {"Au–Au": 2.92}, "neighbours": {"Au": "12 Au at 2.92 Å [cuboctahedron]"}}, "measured": ["Measured at 293 K: a = 4.072 Å (Suh et al., Journal of Materials Science, 1988; COD 9013035). The relaxed volume is 3.9% larger.", "The measured cohesive energy is 3.83 eV per atom, with the zero-point energy taken out (quoted by Jana and Śmiga, arXiv:2611.38481, 2026).", "The measured positron lifetime in the perfect crystal is 117 ps (quoted by Zhang et al., arXiv:1505.00340, 2015).", "The measured positron lifetime in a vacancy of Au is 210 ps (quoted by Korhonen et al., Physical Review B, 1996).", "The measured bulk modulus is 172.5 GPa, at 300 K, by ultrasonic pulse-echo, on a single crystal (Chang and Himmel, UCRL-16697, 1966).", "The measured slope of the bulk modulus with pressure is 5.9, with the bulk modulus fixed at 167 GPa, by x-ray diffraction under pressure (quoted by Zurkowski et al., Scientific Reports, 2024).", "The measured isotropic shear modulus is 27.6 GPa, as a Voigt–Reuss–Hill average, from single-crystal elastic constants (assessed by Chen and Sundman, Acta Materialia, 2001).", "The measured isotropic Young's modulus is 79 GPa (quoted by Reischl et al., Scientific Reports, 2017).", "The measured isotropic Poisson's ratio is 0.423, as a Voigt–Reuss–Hill average, from single-crystal elastic constants (assessed by Chen and Sundman, Acta Materialia, 2001).", "The measured hardness is 0.245 GPa, a Vickers hardness (quoted by Temesi et al., Materials, 2024).", "The measured longitudinal speed of sound is 3.25 km/s (quoted by Marsh, LASL Shock Hugoniot Data, 1980).", "The measured transverse speed of sound is 1.19 km/s (quoted by Marsh, LASL Shock Hugoniot Data, 1980).", "The measured Debye temperature is 165 K, in the low-temperature limit (quoted by Chen and Sundman, Acta Materialia, 2001).", "The measured melting point is 1338 K (quoted by Naplekov and Yanovsky, arXiv:2508.06308, 2025).", "The measured heat capacity is 25.22 J/(K·mol of atoms), at 298 K, by isothermal calorimetry (Hawkins, thesis, 1970).", "The measured standard entropy is 47.69 J/(K·mol of atoms), at 298 K, from the measured heat capacity (Hawkins, thesis, 1970).", "The measured linear thermal expansion is 14.27 × 10⁻⁶/K, at 300 K (quoted by Pamato et al., Journal of Applied Crystallography, 2018).", "The measured Grüneisen parameter is 2.95, at room temperature, from the thermodynamic definition (quoted by Graf et al., arXiv:cond-mat/0307750, 2003).", "The measured resistivity is 2.21 μΩ cm, at 293 K (quoted by Wikipedia).", "The measured plasma energy is 9.03 eV, by Drude fit to optical constants (assessed by Ordal et al., Applied Optics, 1985).", "The measured Sommerfeld coefficient is 0.69 mJ/K² per mole of formula units, from the low-temperature heat capacity (quoted by Khuntia et al., arXiv:1809.08096, 2018).", "The measured work function is 5.13 eV, by ultraviolet photoemission, on a sputter-cleaned sample (Greczynski, arXiv:2405.10919, 2024).", "The measured work function is 5.22 eV, on the (100) face, by photoemission, on a single crystal (quoted by Patra et al., arXiv:1702.08515, 2017).", "The measured work function is 5.16 ± 0.22 eV, on the (110) face (quoted by Patra et al., arXiv:1702.08515, 2017).", "The measured work function is 5.3 ± 0.1 eV, on the (111) face, by ultraviolet photoemission, on a single crystal (Stummo et al., Langmuir, 2023).", "The measured change of volume on melting is 5.5% (quoted by Burakovsky et al., arXiv:cond-mat/0004011, 2000).", "The measured formation enthalpy of a vacancy is 0.92 eV, by differential dilatometry (quoted from Kraftmakher's compilation).", "The measured elastic constants are C₁₂ = 163 GPa and C₄₄ = 42.4 GPa, at 300 K, by ultrasonic pulse-echo, on a single crystal (Chang and Himmel, UCRL-16697, 1966).", "The measured elastic constant C₁₁ is 192.5 GPa, at room temperature, on a single crystal (quoted by Yousefpour and Bhattacharya, arXiv:2612.09144, 2026).", "Zero-point motion, which a calculated cohesive energy leaves out, lowers the real one.", "Measured: Sommerfeld coefficient 0.73 mJ/(K²·mol of atoms) (ac calorimetry).", "Measured: Sommerfeld coefficient 0.729 mJ/(K²·mol of atoms) (critically evaluated literature value).", "Measured: cohesive energy 87.3 kcal/mol (0 K).", "Measured: cohesive energy 3.82 eV per atom (heat of atomization).", "Measured: cohesive energy 364.7 kJ/mol.", "Measured: density 19.32 g/cm³ (ccp, 293 K).", "Measured: density 19.3 g/cm³ (pure).", "Measured: density 19.3 g/cm³ (fc cubic, 293 K).", "Measured: volume 16.96 Å³/atom (diffraction).", "Measured: volume 16.88 Å³/atom (293 K, diffraction)."], "notes_on_the_results": {"notes": ["Another structure of this formula, in space group P6_3/mmc, lies 2 meV per atom above the crystal, which counts as a tie, and has nearly the same volume.", "The relaxed crystal is itself among the listed phases, one from the Materials Project, and the Materials Project or the COD lists a sample in its space group.", "No lower state came from starting with parallel spins."]}, "run_times": {"relaxation_and_ground_state": ["r²SCAN single point, 3 runs (1 atom): from 1 s (14×14×14 k-mesh, light settings) to 3 s (14×14×14 k-mesh, spin-polarised, light settings) on 4 vCPUs (Intel Xeon), summing to 6 s.", "r²SCAN relaxation, 2 runs (1 atom): 7 s (17×17×17 k-mesh, 5 steps) and 10 s (23×23×23 k-mesh, 4 steps) on 4 vCPUs (Intel Xeon).", "r²SCAN single point with band energies (1 atom, 14×14×14 k-mesh, bands at 332 k-points): 2 s on 4 vCPUs (Intel Xeon).", "r²SCAN single point with density of states (1 atom, 20×20×20 k-mesh): 2 s on 4 vCPUs (Intel Xeon).", "r²SCAN+SOC single point with density of states (1 atom, 20×20×20 k-mesh): 10 s on 4 vCPUs (Intel Xeon).", "Together these used 2.5 vCPU-minutes."]}}